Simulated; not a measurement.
{"formula": "CsYCdTe3", "space_group": "Cmcm", "property": "orbital make-up of the electronic states", "method": {"name": "r²SCAN+rVV10, with Löwdin's projections of the states", "program": "our DFT code", "known_error": "In our tests on 61 crystals, our DFT code and VASP agreed within 0.05 eV on a centre and 1 point on a share nine times in ten, but another choice of orbitals often changes a share by 10 to 60% of itself, and typically moves a centre by 0.1 eV, or by 0.3 for an early metal's d and 0.7 for a metal's p."}, "notes": ["Our DFT code projects the states on free atoms' orbitals, made orthogonal by Löwdin's method, and our own script averages over energy, so counts and shares are approximate.", "A shell's centre is the mean energy of the middle 80% of its filled states, over all its element's atoms, and its marks are the means around their 10% and 90% points. Its count includes its share of the bonds, so a formally empty shell has one too.", "In our tests against measurement (in arXiv:1505.05245 and arXiv:2007.11150), r²SCAN put the d states of Zn and Cd 1.6 to 3.2 eV too high.", "Energies are from the valence-band top, and states are counted down to −17 eV. A shell may have gaps between its marks, so its centre is a mean and needn't be a level. Weight in a distant band can pull a mark far out, and the centre too.", "The shares of the highest filled and the lowest empty state are means over any states that are degenerate with them. Those within 0.3 eV can differ, since a flatter band nearby can outweigh that state.", "The rest of the states lies in shells that aren't named, such as most elements' outer s, or in no orbital, as between the atoms. Most metals' empty p shells aren't projected on, so their neighbours' counts and shares take in part of that weight.", "The empty d shell of Cs isn't projected on, so the other atoms' shares take in part of that weight.", "The d shell of Y is wide enough to take in part of the neighbours' states, so its weight in the filled states can be too high.", "These states are calculated without spin–orbit coupling, which would split Cs 5p and Te 5p.", "The remaining notes are on the crystal's structure and ground state.", "The gap in r²SCAN+rVV10 is typically 20 to 30% too narrow, by our tests.", "With spin–orbit coupling a gap in r²SCAN+rVV10 is usually too narrow, so it needn't be nearer the real one than the gap without."], "values": {"filled_shells": {"Cs 5p": {"electrons_per_atom": 6.0, "centre_eV": -8.51, "lower_mark_eV": -8.8, "upper_mark_eV": -8.3}, "Y 4d": {"electrons_per_atom": 1.9, "centre_eV": null, "lower_mark_eV": null, "upper_mark_eV": -1.1}, "Cd 4d": {"electrons_per_atom": 10.0, "centre_eV": -8.52, "lower_mark_eV": -9.0, "upper_mark_eV": -8.2}, "Te 5s": {"electrons_per_atom": 1.8, "centre_eV": -10.46, "lower_mark_eV": -11.1, "upper_mark_eV": -7.8}, "Te 5p": {"electrons_per_atom": 4.9, "centre_eV": -1.79, "lower_mark_eV": -3.5, "upper_mark_eV": -0.7}}, "shares_within_0.3_eV_of_the_valence_band_top_percent": {"Te 5p": 94, "Y 4d": 2, "Cd 4d": 1, "the rest": 2}, "shares_within_0.3_eV_of_the_conduction_band_bottom_percent": {"Y 4d": 74, "Te 5p": 7, "Te 5s": 1, "the rest": 18}, "shares_of_the_highest_filled_state_percent": {"Te 5p": 97, "Cd 4d": 1, "the rest": 1}, "shares_of_the_lowest_empty_state_percent": {"Y 4d": 71, "Te 5p": 5, "Te 5s": 1, "the rest": 23}}, "structure": {"cell": {"a": 4.499, "b": 16.714, "c": 11.791}, "sites": [["Cs", "4c", 0, 0.2514, 0.25], ["Y", "4a", 0, 0, 0], ["Cd", "4c", 0, 0.5411, 0.25], ["Te", "4c", 0, 0.9358, 0.25], ["Te", "8f", 0, 0.3751, 0.5455]], "relaxed_in": "r²SCAN+rVV10", "starting_structure": "a calculated one, made by putting other elements into a structure from the Materials Project or the Crystallography Open Database and relaxing it with the learned potential PET-OMat"}, "ground_state": {"method": "r²SCAN+rVV10", "program": "our DFT code", "energy_above_hull_meV_per_atom": 0, "magnetic_order": "none"}, "notes_on_the_results": {"notes": ["Part of Y 4d lies far down, among the s bands, which pull its lower mark down to −8.9 eV, and can pull its centre too, which comes out at −2.54 eV, so neither is given as a value.", "The highest energy at which Cs 5p holds most of the states is −8.75 eV, with no empty range between that and the next filled states."]}, "run_times": {"this_property": ["Our DFT code, r²SCAN+rVV10 single point with density of states (12 atoms, 108 k-points, 845-point k-mesh for the density of states): 94 s on 16 vCPUs (Intel Xeon)."]}}